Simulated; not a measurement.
{"material": "amorphous Ti₀.₆Hf₀.₄O₂ on 4H-SiC", "family": "amorphous insulators on GaN and silicon carbide", "design": {"channel": "4H-SiC", "host": "Ti", "guest": "Hf", "share": 0.4, "nitrogen": 0}, "what": "one periodic stack of amorphous Ti₀.₆Hf₀.₄O₂ and 4H-SiC(0001), with two interfaces", "formula": "Hf13Ti19C120H24O76Si120", "method": "Quenched from the melt with the learned potential PET-MAD, and partly relaxed in r²SCAN with the channel's inner planes held. The barriers use this stack's line-up, HSE06 edges for the channel, and dielectric-dependent PBE0 edges for the vibrating glass. The channel is two mirrored halves, whose backs are capped with hydrogen and face each other across a gap.", "check_against_measurements": {"summary": "Barriers for holes were compared with 18 photoemission values from three groups, mostly of simple oxides on GaN. A change of insulator within one group's values was 0.63 eV off, against 1.03 eV for predicting no change, but among the metal oxides alone it was hardly better than predicting no change. Barriers for electrons failed the same check (1.6 eV off, no better than no change), and oxynitrides, the interface's own dipole and the other properties are unchecked.", "properties": {"barrier for holes": {"bar": "missed, with an error in a change of 0.63 eV, where 0.5 was allowed and predicting no change gives 1.03", "least_change_taken_as_resolved": "0.65 eV"}}, "failed": {"barrier for electrons": "an error in a change of 1.63 eV, against a bar of 0.50 and 1.60 for predicting no change"}}, "known_limit": "Against 12 measured cases on GaN and SiC, ten of this method's conduction edges were within about 0.8 eV, as often high as low. MgO's was about 3 eV too low, and that of an oxide of Al and Ti 1.5 eV too high. So a change in the barrier for electrons between insulators was no better than predicting none.", "caveats": ["By our own rule, a cell is partly crystallised if its cations' strongest Bragg peak is over half a perfect crystal's. Glassy ones have 0.15 to 0.4 of it, and some lie between.", "The hybrid's gaps of these glasses can miss those of real films by about 2 eV either way. Silica's is 9.9 eV against a measured 8.9 (Afanas'ev and Stesmans, 2000), and MgO's barriers on GaN are 2.3 eV for holes and 0.1 for electrons, against a measured 1.2 and 2.8 (Supardan and colleagues, 2019)."], "quench_ps": 13.8, "partly_crystallised": false, "strongest_bragg_peak_of_the_cations": 0.268, "barriers_ev": {"electrons": -0.219, "holes": 1.997}, "r2scan_gap_at_one_k_point_ev": 1.904, "largest_force_left_ev_angstrom": 0.131, "structure_from_learned_potential": {"lattice_angstrom": [[9.228, 5.328, 0.0], [-9.228, 5.328, 0.0], [0.0, 0.0, 43.15]], "sites_fractional": [["Si", 0.9974, 0.4995, 0.6351], ["Si", 0.162, 0.8333, 0.634], ["Si", 0.0015, 0.9995, 0.6377], ["Si", 0.1669, 0.3338, 0.6346], ["Si", 0.3325, 0.6699, 0.6358], ["Si", 0.3293, 0.1691, 0.6358], ["Si", 0.4988, 0.5032, 0.6368], ["Si", 0.667, 0.8367, 0.6352], ["Si", 0.4956, 0.0019, 0.6357], ["Si", 0.6635, 0.3307, 0.6354], ["Si", 0.8305, 0.6658, 0.6346], ["Si", 0.8301, 0.1646, 0.6342], ["C", 0.165, 0.6665, 0.6208], ["C", 0.3309, 0.0026, 0.6206], ["C", 0.164, 0.1661, 0.6205], ["C", 0.3335, 0.5029, 0.6212], ["C", 0.4998, 0.8366, 0.6212], ["C", 0.498, 0.3353, 0.6219], ["C", 0.6641, 0.6679, 0.6212], ["C", 0.8349, 0.9998, 0.6211], ["C", 0.6635, 0.1659, 0.6204], ["C", 0.8296, 0.4984, 0.6205], ["C", 0.9954, 0.8324, 0.6203], ["C", 0.9988, 0.3329, 0.6211], ["Si", 0.1664, 0.6665, 0.5769], ["Si", 0.3331, 0.0009, 0.5769], ["Si", 0.1659, 0.166, 0.577], ["Si", 0.3337, 0.5006, 0.5771], ["Si", 0.5001, 0.8341, 0.5771], ["Si", 0.4995, 0.3338, 0.5774], ["Si", 0.6659, 0.6668, 0.577], ["Si", 0.834, 0.9997, 0.5771], ["Si", 0.6658, 0.1664, 0.5767], ["Si", 0.8326, 0.4997, 0.5768], ["Si", 0.9989, 0.8334, 0.5769], ["Si", 0.9999, 0.3332, 0.577], ["C", 0.1667, 0.5, 0.5623], ["C", 0.3333, 0.8333, 0.5623], ["C", 0.1667, 1.0, 0.5623], ["C", 0.3333, 0.3333, 0.5623], ["C", 0.5, 0.6667, 0.5623], ["C", 0.5, 0.1667, 0.5623], ["C", 0.6667, 0.5, 0.5623], ["C", 0.8333, 0.8333, 0.5623], ["C", 0.6667, 1.0, 0.5623], ["C", 0.8333, 0.3333, 0.5623], ["C", 0.0, 0.6667, 0.5623], ["C", 0.0, 0.1667, 0.5623], ["Si", 0.1667, 0.5, 0.5184], ["Si", 0.3333, 0.8333, 0.5184], ["Si", 0.1667, 1.0, 0.5184], ["Si", 0.3333, 0.3333, 0.5184], ["Si", 0.5, 0.6667, 0.5184], ["Si", 0.5, 0.1667, 0.5184], ["Si", 0.6667, 0.5, 0.5184], ["Si", 0.8333, 0.8333, 0.5184], ["Si", 0.6667, 1.0, 0.5184], ["Si", 0.8333, 0.3333, 0.5184], ["Si", 0.0, 0.6667, 0.5184], ["Si", 0.0, 0.1667, 0.5184], ["C", 0.1667, 0.6667, 0.5038], ["C", 0.3333, 0.0, 0.5038], ["C", 0.1667, 0.1667, 0.5038], ["C", 0.3333, 0.5, 0.5038], ["C", 0.5, 0.8333, 0.5038], ["C", 0.5, 0.3333, 0.5038], ["C", 0.6667, 0.6667, 0.5038], ["C", 0.8333, 0.0, 0.5038], ["C", 0.6667, 0.1667, 0.5038], ["C", 0.8333, 0.5, 0.5038], ["C", 0.0, 0.8333, 0.5038], ["C", 0.0, 0.3333, 0.5038], ["Si", 0.1667, 0.6667, 0.46], ["Si", 0.3333, 0.0, 0.46], ["Si", 0.1667, 0.1667, 0.46], ["Si", 0.3333, 0.5, 0.46], ["Si", 0.5, 0.8333, 0.46], ["Si", 0.5, 0.3333, 0.46], ["Si", 0.6667, 0.6667, 0.46], ["Si", 0.8333, 0.0, 0.46], ["Si", 0.6667, 0.1667, 0.46], ["Si", 0.8333, 0.5, 0.46], ["Si", 0.0, 0.8333, 0.46], ["Si", 0.0, 0.3333, 0.46], ["C", 1.0, 0.5, 0.4456], ["C", 0.1667, 0.8333, 0.4456], ["C", 0.0, 0.0, 0.4456], ["C", 0.1667, 0.3333, 0.4456], ["C", 0.3333, 0.6667, 0.4456], ["C", 0.3333, 0.1667, 0.4456], ["C", 0.5, 0.5, 0.4456], ["C", 0.6667, 0.8333, 0.4456], ["C", 0.5, 1.0, 0.4456], ["C", 0.6667, 0.3333, 0.4456], ["C", 0.8333, 0.6667, 0.4456], ["C", 0.8333, 0.1667, 0.4456], ["Si", 1.0, 0.5, 0.4017], ["Si", 0.1667, 0.8333, 0.4017], ["Si", 0.0, 0.0, 0.4017], ["Si", 0.1667, 0.3333, 0.4017], ["Si", 0.3333, 0.6667, 0.4017], ["Si", 0.3333, 0.1667, 0.4017], ["Si", 0.5, 0.5, 0.4017], ["Si", 0.6667, 0.8333, 0.4017], ["Si", 0.5, 1.0, 0.4017], ["Si", 0.6667, 0.3333, 0.4017], ["Si", 0.8333, 0.6667, 0.4017], ["Si", 0.8333, 0.1667, 0.4017], ["C", 0.1667, 0.6667, 0.3871], ["C", 0.3333, 0.0, 0.3871], ["C", 0.1667, 0.1667, 0.3871], ["C", 0.3333, 0.5, 0.3871], ["C", 0.5, 0.8333, 0.3871], ["C", 0.5, 0.3333, 0.3871], ["C", 0.6667, 0.6667, 0.3871], ["C", 0.8333, 0.0, 0.3871], ["C", 0.6667, 0.1667, 0.3871], ["C", 0.8333, 0.5, 0.3871], ["C", 0.0, 0.8333, 0.3871], ["C", 0.0, 0.3333, 0.3871], ["H", 0.1667, 0.6667, 0.3623], ["H", 0.3333, 0.0, 0.3623], ["H", 0.1667, 0.1667, 0.3623], ["H", 0.3333, 0.5, 0.3623], ["H", 0.5, 0.8333, 0.3623], ["H", 0.5, 0.3333, 0.3623], ["H", 0.6667, 0.6667, 0.3623], ["H", 0.8333, 0.0, 0.3623], ["H", 0.6667, 0.1667, 0.3623], ["H", 0.8333, 0.5, 0.3623], ["H", 0.0, 0.8333, 0.3623], ["H", 0.0, 0.3333, 0.3623], ["Si", 0.0033, 0.5005, 0.0011], ["Si", 0.1654, 0.8309, 0.0003], ["Si", 0.0057, 0.0029, 0.9996], ["Si", 0.168, 0.3314, 0.9999], ["Si", 0.335, 0.6695, 0.9997], ["Si", 0.3369, 0.1716, 0.9995], ["Si", 0.5072, 0.502, 0.9981], ["Si", 0.6656, 0.8319, 0.9995], ["Si", 0.5025, 0.9984, 0.9998], ["Si", 0.6658, 0.3327, 0.9995], ["Si", 0.8353, 0.6724, 0.9995], ["Si", 0.8327, 0.165, 0.0006], ["C", 0.1686, 0.667, 0.0152], ["C", 0.3343, 0.0009, 0.013], ["C", 0.1694, 0.1678, 0.015], ["C", 0.3366, 0.501, 0.0125], ["C", 0.501, 0.8325, 0.0152], ["C", 0.502, 0.3355, 0.0148], ["C", 0.668, 0.6678, 0.0146], ["C", 0.8349, 0.9985, 0.0136], ["C", 0.6671, 0.167, 0.0145], ["C", 0.8349, 0.5021, 0.0132], ["C", 0.0021, 0.8355, 0.015], ["C", 0.0014, 0.3327, 0.0149], ["Si", 0.1672, 0.6668, 0.0586], ["Si", 0.3335, 0.0004, 0.0577], ["Si", 0.1671, 0.1668, 0.0584], ["Si", 0.3343, 0.5002, 0.0575], ["Si", 0.5002, 0.833, 0.0584], ["Si", 0.5002, 0.3339, 0.0582], ["Si", 0.6666, 0.6667, 0.0581], ["Si", 0.8335, 0.9993, 0.0579], ["Si", 0.6665, 0.1667, 0.0582], ["Si", 0.8334, 0.5005, 0.0578], ["Si", 0.0002, 0.8338, 0.0584], ["Si", 0.0003, 0.3332, 0.0584], ["C", 0.1667, 0.5, 0.0728], ["C", 0.3333, 0.8333, 0.0728], ["C", 0.1667, 1.0, 0.0728], ["C", 0.3333, 0.3333, 0.0728], ["C", 0.5, 0.6667, 0.0728], ["C", 0.5, 0.1667, 0.0728], ["C", 0.6667, 0.5, 0.0728], ["C", 0.8333, 0.8333, 0.0728], ["C", 0.6667, 1.0, 0.0728], ["C", 0.8333, 0.3333, 0.0728], ["C", 0.0, 0.6667, 0.0728], ["C", 0.0, 0.1667, 0.0728], ["Si", 0.1667, 0.5, 0.1167], ["Si", 0.3333, 0.8333, 0.1167], ["Si", 0.1667, 1.0, 0.1167], ["Si", 0.3333, 0.3333, 0.1167], ["Si", 0.5, 0.6667, 0.1167], ["Si", 0.5, 0.1667, 0.1167], ["Si", 0.6667, 0.5, 0.1167], ["Si", 0.8333, 0.8333, 0.1167], ["Si", 0.6667, 1.0, 0.1167], ["Si", 0.8333, 0.3333, 0.1167], ["Si", 0.0, 0.6667, 0.1167], ["Si", 0.0, 0.1667, 0.1167], ["C", 0.1667, 0.6667, 0.1313], ["C", 0.3333, 0.0, 0.1313], ["C", 0.1667, 0.1667, 0.1313], ["C", 0.3333, 0.5, 0.1313], ["C", 0.5, 0.8333, 0.1313], ["C", 0.5, 0.3333, 0.1313], ["C", 0.6667, 0.6667, 0.1313], ["C", 0.8333, 0.0, 0.1313], ["C", 0.6667, 0.1667, 0.1313], ["C", 0.8333, 0.5, 0.1313], ["C", 0.0, 0.8333, 0.1313], ["C", 0.0, 0.3333, 0.1313], ["Si", 0.1667, 0.6667, 0.1751], ["Si", 0.3333, 0.0, 0.1751], ["Si", 0.1667, 0.1667, 0.1751], ["Si", 0.3333, 0.5, 0.1751], ["Si", 0.5, 0.8333, 0.1751], ["Si", 0.5, 0.3333, 0.1751], ["Si", 0.6667, 0.6667, 0.1751], ["Si", 0.8333, 0.0, 0.1751], ["Si", 0.6667, 0.1667, 0.1751], ["Si", 0.8333, 0.5, 0.1751], ["Si", 0.0, 0.8333, 0.1751], ["Si", 0.0, 0.3333, 0.1751], ["C", 1.0, 0.5, 0.1895], ["C", 0.1667, 0.8333, 0.1895], ["C", 0.0, 0.0, 0.1895], ["C", 0.1667, 0.3333, 0.1895], ["C", 0.3333, 0.6667, 0.1895], ["C", 0.3333, 0.1667, 0.1895], ["C", 0.5, 0.5, 0.1895], ["C", 0.6667, 0.8333, 0.1895], ["C", 0.5, 1.0, 0.1895], ["C", 0.6667, 0.3333, 0.1895], ["C", 0.8333, 0.6667, 0.1895], ["C", 0.8333, 0.1667, 0.1895], ["Si", 1.0, 0.5, 0.2334], ["Si", 0.1667, 0.8333, 0.2334], ["Si", 0.0, 0.0, 0.2334], ["Si", 0.1667, 0.3333, 0.2334], ["Si", 0.3333, 0.6667, 0.2334], ["Si", 0.3333, 0.1667, 0.2334], ["Si", 0.5, 0.5, 0.2334], ["Si", 0.6667, 0.8333, 0.2334], ["Si", 0.5, 1.0, 0.2334], ["Si", 0.6667, 0.3333, 0.2334], ["Si", 0.8333, 0.6667, 0.2334], ["Si", 0.8333, 0.1667, 0.2334], ["C", 0.1667, 0.6667, 0.248], ["C", 0.3333, 0.0, 0.248], ["C", 0.1667, 0.1667, 0.248], ["C", 0.3333, 0.5, 0.248], ["C", 0.5, 0.8333, 0.248], ["C", 0.5, 0.3333, 0.248], ["C", 0.6667, 0.6667, 0.248], ["C", 0.8333, 0.0, 0.248], ["C", 0.6667, 0.1667, 0.248], ["C", 0.8333, 0.5, 0.248], ["C", 0.0, 0.8333, 0.248], ["C", 0.0, 0.3333, 0.248], ["H", 0.1667, 0.6667, 0.2728], ["H", 0.3333, 0.0, 0.2728], ["H", 0.1667, 0.1667, 0.2728], ["H", 0.3333, 0.5, 0.2728], ["H", 0.5, 0.8333, 0.2728], ["H", 0.5, 0.3333, 0.2728], ["H", 0.6667, 0.6667, 0.2728], ["H", 0.8333, 0.0, 0.2728], ["H", 0.6667, 0.1667, 0.2728], ["H", 0.8333, 0.5, 0.2728], ["H", 0.0, 0.8333, 0.2728], ["H", 0.0, 0.3333, 0.2728], ["O", 0.7026, 0.3272, 0.7304], ["O", 0.0618, 0.6195, 0.8006], ["Hf", 0.6565, 0.4512, 0.7641], ["Ti", 0.332, 0.2066, 0.7636], ["O", 0.9302, 0.1867, 0.7267], ["Hf", 0.4091, 0.4411, 0.8271], ["O", 0.3298, 0.6833, 0.9614], ["O", 0.0195, 0.676, 0.9116], ["O", 0.506, 0.2506, 0.7829], ["O", 0.316, 0.8186, 0.9142], ["O", 0.5261, 0.6871, 0.725], ["Ti", 0.5719, 0.1646, 0.7075], ["O", 0.5124, 0.3417, 0.84], ["O", 0.8144, 0.1479, 0.6717], ["O", 0.815, 0.6522, 0.6731], ["O", 0.1561, 0.3151, 0.9618], ["O", 0.1869, 0.3378, 0.6722], ["O", 0.5032, 0.5126, 0.6759], ["O", 0.5084, 0.9815, 0.9627], ["Ti", 0.6656, 0.6793, 0.93], ["O", 0.7716, 0.4358, 0.7989], ["O", 0.7595, 0.3476, 0.8536], ["O", 0.3529, 0.8057, 0.8523], ["O", 0.7297, 0.5924, 0.7271], ["O", 0.0703, 0.2341, 0.9052], ["Hf", 0.1892, 0.9895, 0.7029], ["O", 0.3635, 0.3323, 0.9123], ["Hf", 0.3684, 0.9937, 0.8862], ["Ti", 0.1483, 0.0716, 0.8341], ["Ti", 0.9275, 0.9158, 0.76], ["O", 0.557, 0.5385, 0.7878], ["O", 0.842, 0.7722, 0.7872], ["O", 0.6193, 0.0146, 0.7216], ["Hf", 0.1519, 0.7343, 0.7573], ["O", 0.8376, 0.1685, 0.963], ["O", 0.4004, 0.6435, 0.8035], ["O", 0.5695, 0.9891, 0.9019], ["Ti", 0.2991, 0.338, 0.7037], ["Ti", 0.0632, 0.2709, 0.758], ["O", 0.5113, 0.1916, 0.9057], ["O", 0.0702, 0.8849, 0.7434], ["O", 0.0282, 0.0098, 0.9615], ["Ti", 0.5044, 0.8514, 0.9329], ["O", 0.2094, 0.0839, 0.7942], ["Hf", 0.4248, 0.8121, 0.7095], ["Hf", 0.0086, 0.8493, 0.9321], ["O", 0.3229, 0.5313, 0.8564], ["O", 0.8388, 0.3296, 0.9071], ["Ti", 0.1687, 0.6592, 0.9339], ["O", 0.0102, 0.3794, 0.7768], ["Hf", 0.787, 0.7691, 0.8314], ["O", 0.1551, 0.8435, 0.6708], ["O", 0.9799, 0.5845, 0.7356], ["O", 0.4097, 0.129, 0.7273], ["Ti", 0.2106, 0.1975, 0.9297], ["Ti", 0.7986, 0.038, 0.7055], ["Hf", 0.8617, 0.5284, 0.8826], ["O", 0.3417, 0.6854, 0.6734], ["Ti", 0.8324, 0.0973, 0.8235], ["O", 0.3127, 0.687, 0.7487], ["Hf", 0.3951, 0.552, 0.7603], ["O", 0.6817, 0.5075, 0.9094], ["O", 0.7979, 0.1099, 0.8655], ["O", 0.2773, 0.3482, 0.7845], ["O", 0.9521, 0.9803, 0.8383], ["O", 0.8303, 0.8058, 0.909], ["O", 0.5267, 0.101, 0.8514], ["O", 0.6485, 0.82, 0.9613], ["O", 0.1421, 0.5058, 0.9106], ["O", 0.3221, 0.1755, 0.6744], ["O", 0.2238, 0.2554, 0.8481], ["Hf", 0.9847, 0.3173, 0.936], ["O", 0.6508, 0.3281, 0.962], ["O", 0.4875, 0.0069, 0.674], ["O", 0.0207, 0.499, 0.9628], ["O", 0.6702, 0.8887, 0.8259], ["O", 0.1885, 0.1666, 0.7298], ["O", 0.0377, 0.5249, 0.8549], ["O", 0.2762, 0.8641, 0.7212], ["O", 0.1436, 0.8067, 0.9625], ["O", 0.2662, 0.8647, 0.7955], ["O", 0.0008, 0.2918, 0.8313], ["O", 0.9511, 0.0837, 0.7805], ["O", 0.9834, 0.4958, 0.6725], ["Ti", 0.1906, 0.7718, 0.8294], ["Ti", 0.6634, 0.6804, 0.7004], ["O", 0.8798, 0.672, 0.8519], ["O", 0.6726, 0.8382, 0.6742], ["O", 0.5825, 0.6359, 0.8465], ["O", 0.8382, 0.6991, 0.962], ["Ti", 0.4805, 0.7398, 0.8384], ["Hf", 0.1278, 0.3897, 0.8689], ["Hf", 0.8444, 0.5032, 0.7016], ["O", 0.6624, 0.3217, 0.6739], ["O", 0.7453, 0.1832, 0.8069], ["O", 0.5327, 0.5092, 0.9602], ["O", 0.0153, 0.9999, 0.6755], ["Ti", 0.6925, 0.1746, 0.8828], ["O", 0.223, 0.4194, 0.7305], ["O", 0.5353, 0.7129, 0.9113], ["O", 0.1932, 0.0211, 0.9106], ["Ti", 0.9376, 0.4254, 0.8143], ["Ti", 0.6053, 0.2574, 0.8236], ["Ti", 0.5368, 0.3424, 0.9309], ["O", 0.4487, 0.393, 0.7375], ["O", 0.8087, 0.8808, 0.7262], ["O", 0.3428, 0.1947, 0.9617], ["O", 0.2025, 0.9405, 0.8517]]}, "structure_after_r2scan": {"lattice_angstrom": [[9.228, 5.328, 0.0], [-9.228, 5.328, 0.0], [0.0, 0.0, 43.15]], "sites_fractional": [["Si", 0.0026, 0.5006, 0.6342], ["Si", 0.1646, 0.8359, 0.6351], ["Si", 0.9965, 0.0039, 0.6353], ["Si", 0.168, 0.3331, 0.6343], ["Si", 0.3364, 0.6696, 0.636], ["Si", 0.3317, 0.1667, 0.6346], ["Si", 0.496, 0.496, 0.6363], ["Si", 0.6679, 0.834, 0.6359], ["Si", 0.4999, 0.0019, 0.635], ["Si", 0.6685, 0.3324, 0.6354], ["Si", 0.8332, 0.666, 0.6351], ["Si", 0.8297, 0.1663, 0.6335], ["C", 0.1689, 0.6695, 0.6212], ["C", 0.333, 0.0009, 0.6206], ["C", 0.1658, 0.166, 0.6201], ["C", 0.3336, 0.5015, 0.6208], ["C", 0.5023, 0.8357, 0.6211], ["C", 0.5007, 0.333, 0.6213], ["C", 0.6644, 0.6648, 0.6222], ["C", 0.8305, 0.9996, 0.6199], ["C", 0.6649, 0.1672, 0.6197], ["C", 0.8338, 0.5005, 0.6206], ["C", 0.997, 0.8349, 0.6211], ["C", 0.0004, 0.3323, 0.6206], ["Si", 0.1675, 0.6674, 0.5772], ["Si", 0.3334, 0.0003, 0.5768], ["Si", 0.1663, 0.1661, 0.5766], ["Si", 0.3336, 0.5004, 0.577], ["Si", 0.5008, 0.834, 0.5771], ["Si", 0.5003, 0.3332, 0.5771], ["Si", 0.6659, 0.6661, 0.5774], ["Si", 0.8324, 0.9995, 0.5765], ["Si", 0.6659, 0.1666, 0.5764], ["Si", 0.8331, 0.5, 0.5768], ["Si", 0.9993, 0.8337, 0.5771], ["Si", 0.0003, 0.333, 0.5767], ["C", 0.1667, 0.5, 0.5623], ["C", 0.3333, 0.8333, 0.5623], ["C", 0.1667, 1.0, 0.5623], ["C", 0.3333, 0.3333, 0.5623], ["C", 0.5, 0.6667, 0.5623], ["C", 0.5, 0.1667, 0.5623], ["C", 0.6667, 0.5, 0.5623], ["C", 0.8333, 0.8333, 0.5623], ["C", 0.6667, 1.0, 0.5623], ["C", 0.8333, 0.3333, 0.5623], ["C", 0.0, 0.6667, 0.5623], ["C", 0.0, 0.1667, 0.5623], ["Si", 0.1667, 0.5, 0.5184], ["Si", 0.3333, 0.8333, 0.5184], ["Si", 0.1667, 1.0, 0.5184], ["Si", 0.3333, 0.3333, 0.5184], ["Si", 0.5, 0.6667, 0.5184], ["Si", 0.5, 0.1667, 0.5184], ["Si", 0.6667, 0.5, 0.5184], ["Si", 0.8333, 0.8333, 0.5184], ["Si", 0.6667, 1.0, 0.5184], ["Si", 0.8333, 0.3333, 0.5184], ["Si", 0.0, 0.6667, 0.5184], ["Si", 0.0, 0.1667, 0.5184], ["C", 0.1667, 0.6667, 0.5038], ["C", 0.3333, 0.0, 0.5038], ["C", 0.1667, 0.1667, 0.5038], ["C", 0.3333, 0.5, 0.5038], ["C", 0.5, 0.8333, 0.5038], ["C", 0.5, 0.3333, 0.5038], ["C", 0.6667, 0.6667, 0.5038], ["C", 0.8333, 0.0, 0.5038], ["C", 0.6667, 0.1667, 0.5038], ["C", 0.8333, 0.5, 0.5038], ["C", 0.0, 0.8333, 0.5038], ["C", 0.0, 0.3333, 0.5038], ["Si", 0.1667, 0.6667, 0.46], ["Si", 0.3333, 0.0, 0.46], ["Si", 0.1667, 0.1667, 0.46], ["Si", 0.3333, 0.5, 0.46], ["Si", 0.5, 0.8333, 0.46], ["Si", 0.5, 0.3333, 0.46], ["Si", 0.6667, 0.6667, 0.46], ["Si", 0.8333, 0.0, 0.46], ["Si", 0.6667, 0.1667, 0.46], ["Si", 0.8333, 0.5, 0.46], ["Si", 0.0, 0.8333, 0.46], ["Si", 0.0, 0.3333, 0.46], ["C", 1.0, 0.5, 0.4456], ["C", 0.1667, 0.8333, 0.4456], ["C", 0.0, 0.0, 0.4456], ["C", 0.1667, 0.3333, 0.4456], ["C", 0.3333, 0.6667, 0.4456], ["C", 0.3333, 0.1667, 0.4456], ["C", 0.5, 0.5, 0.4456], ["C", 0.6667, 0.8333, 0.4456], ["C", 0.5, 1.0, 0.4456], ["C", 0.6667, 0.3333, 0.4456], ["C", 0.8333, 0.6667, 0.4456], ["C", 0.8333, 0.1667, 0.4456], ["Si", 1.0, 0.5, 0.4017], ["Si", 0.1667, 0.8333, 0.4017], ["Si", 0.0, 0.0, 0.4017], ["Si", 0.1667, 0.3333, 0.4017], ["Si", 0.3333, 0.6667, 0.4017], ["Si", 0.3333, 0.1667, 0.4017], ["Si", 0.5, 0.5, 0.4017], ["Si", 0.6667, 0.8333, 0.4017], ["Si", 0.5, 1.0, 0.4017], ["Si", 0.6667, 0.3333, 0.4017], ["Si", 0.8333, 0.6667, 0.4017], ["Si", 0.8333, 0.1667, 0.4017], ["C", 0.1667, 0.6667, 0.3871], ["C", 0.3333, 0.0, 0.3871], ["C", 0.1667, 0.1667, 0.3871], ["C", 0.3333, 0.5, 0.3871], ["C", 0.5, 0.8333, 0.3871], ["C", 0.5, 0.3333, 0.3871], ["C", 0.6667, 0.6667, 0.3871], ["C", 0.8333, 0.0, 0.3871], ["C", 0.6667, 0.1667, 0.3871], ["C", 0.8333, 0.5, 0.3871], ["C", 0.0, 0.8333, 0.3871], ["C", 0.0, 0.3333, 0.3871], ["H", 0.1667, 0.6667, 0.3623], ["H", 0.3333, 0.0, 0.3623], ["H", 0.1667, 0.1667, 0.3623], ["H", 0.3333, 0.5, 0.3623], ["H", 0.5, 0.8333, 0.3623], ["H", 0.5, 0.3333, 0.3623], ["H", 0.6667, 0.6667, 0.3623], ["H", 0.8333, 0.0, 0.3623], ["H", 0.6667, 0.1667, 0.3623], ["H", 0.8333, 0.5, 0.3623], ["H", 0.0, 0.8333, 0.3623], ["H", 0.0, 0.3333, 0.3623], ["Si", 0.0011, 0.4987, 0.0014], ["Si", 0.1628, 0.8284, 0.0002], ["Si", 0.004, 0.0011, 0.9998], ["Si", 0.166, 0.3295, 0.0003], ["Si", 0.3324, 0.6674, 0.9998], ["Si", 0.335, 0.1699, 0.9999], ["Si", 0.5047, 0.5, 0.9986], ["Si", 0.663, 0.8298, 0.9998], ["Si", 0.5, 0.9964, 0.0], ["Si", 0.6638, 0.3308, 0.9999], ["Si", 0.8329, 0.6704, 0.9998], ["Si", 0.83, 0.1627, 0.0008], ["C", 0.1667, 0.6653, 0.0152], ["C", 0.3321, 0.999, 0.0129], ["C", 0.1678, 0.1662, 0.0151], ["C", 0.3346, 0.4994, 0.0125], ["C", 0.4989, 0.8307, 0.0152], ["C", 0.5004, 0.3338, 0.015], ["C", 0.6659, 0.6661, 0.0146], ["C", 0.833, 0.9967, 0.0136], ["C", 0.665, 0.1651, 0.0146], ["C", 0.8331, 0.5005, 0.0132], ["C", 0.0003, 0.8337, 0.0149], ["C", 0.9993, 0.3309, 0.0149], ["Si", 0.1669, 0.6666, 0.0586], ["Si", 0.333, 0.9999, 0.0577], ["Si", 0.1668, 0.1665, 0.0585], ["Si", 0.3339, 0.5, 0.0576], ["Si", 0.4997, 0.8325, 0.0584], ["Si", 0.4999, 0.3336, 0.0583], ["Si", 0.6663, 0.6664, 0.0582], ["Si", 0.8332, 0.9989, 0.0579], ["Si", 0.6661, 0.1663, 0.0583], ["Si", 0.8331, 0.5002, 0.0579], ["Si", 0.9999, 0.8335, 0.0584], ["Si", 1.0, 0.3328, 0.0585], ["C", 0.1667, 0.5, 0.0728], ["C", 0.3333, 0.8333, 0.0728], ["C", 0.1667, 1.0, 0.0728], ["C", 0.3333, 0.3333, 0.0728], ["C", 0.5, 0.6667, 0.0728], ["C", 0.5, 0.1667, 0.0728], ["C", 0.6667, 0.5, 0.0728], ["C", 0.8333, 0.8333, 0.0728], ["C", 0.6667, 1.0, 0.0728], ["C", 0.8333, 0.3333, 0.0728], ["C", 0.0, 0.6667, 0.0728], ["C", 0.0, 0.1667, 0.0728], ["Si", 0.1667, 0.5, 0.1167], ["Si", 0.3333, 0.8333, 0.1167], ["Si", 0.1667, 1.0, 0.1167], ["Si", 0.3333, 0.3333, 0.1167], ["Si", 0.5, 0.6667, 0.1167], ["Si", 0.5, 0.1667, 0.1167], ["Si", 0.6667, 0.5, 0.1167], ["Si", 0.8333, 0.8333, 0.1167], ["Si", 0.6667, 1.0, 0.1167], ["Si", 0.8333, 0.3333, 0.1167], ["Si", 0.0, 0.6667, 0.1167], ["Si", 0.0, 0.1667, 0.1167], ["C", 0.1667, 0.6667, 0.1313], ["C", 0.3333, 0.0, 0.1313], ["C", 0.1667, 0.1667, 0.1313], ["C", 0.3333, 0.5, 0.1313], ["C", 0.5, 0.8333, 0.1313], ["C", 0.5, 0.3333, 0.1313], ["C", 0.6667, 0.6667, 0.1313], ["C", 0.8333, 0.0, 0.1313], ["C", 0.6667, 0.1667, 0.1313], ["C", 0.8333, 0.5, 0.1313], ["C", 0.0, 0.8333, 0.1313], ["C", 0.0, 0.3333, 0.1313], ["Si", 0.1667, 0.6667, 0.1751], ["Si", 0.3333, 0.0, 0.1751], ["Si", 0.1667, 0.1667, 0.1751], ["Si", 0.3333, 0.5, 0.1751], ["Si", 0.5, 0.8333, 0.1751], ["Si", 0.5, 0.3333, 0.1751], ["Si", 0.6667, 0.6667, 0.1751], ["Si", 0.8333, 0.0, 0.1751], ["Si", 0.6667, 0.1667, 0.1751], ["Si", 0.8333, 0.5, 0.1751], ["Si", 0.0, 0.8333, 0.1751], ["Si", 0.0, 0.3333, 0.1751], ["C", 1.0, 0.5, 0.1895], ["C", 0.1667, 0.8333, 0.1895], ["C", 0.0, 0.0, 0.1895], ["C", 0.1667, 0.3333, 0.1895], ["C", 0.3333, 0.6667, 0.1895], ["C", 0.3333, 0.1667, 0.1895], ["C", 0.5, 0.5, 0.1895], ["C", 0.6667, 0.8333, 0.1895], ["C", 0.5, 1.0, 0.1895], ["C", 0.6667, 0.3333, 0.1895], ["C", 0.8333, 0.6667, 0.1895], ["C", 0.8333, 0.1667, 0.1895], ["Si", 1.0, 0.5, 0.2334], ["Si", 0.1667, 0.8333, 0.2334], ["Si", 0.0, 0.0, 0.2334], ["Si", 0.1667, 0.3333, 0.2334], ["Si", 0.3333, 0.6667, 0.2334], ["Si", 0.3333, 0.1667, 0.2334], ["Si", 0.5, 0.5, 0.2334], ["Si", 0.6667, 0.8333, 0.2334], ["Si", 0.5, 1.0, 0.2334], ["Si", 0.6667, 0.3333, 0.2334], ["Si", 0.8333, 0.6667, 0.2334], ["Si", 0.8333, 0.1667, 0.2334], ["C", 0.1667, 0.6667, 0.248], ["C", 0.3333, 0.0, 0.248], ["C", 0.1667, 0.1667, 0.248], ["C", 0.3333, 0.5, 0.248], ["C", 0.5, 0.8333, 0.248], ["C", 0.5, 0.3333, 0.248], ["C", 0.6667, 0.6667, 0.248], ["C", 0.8333, 0.0, 0.248], ["C", 0.6667, 0.1667, 0.248], ["C", 0.8333, 0.5, 0.248], ["C", 0.0, 0.8333, 0.248], ["C", 0.0, 0.3333, 0.248], ["H", 0.1667, 0.6667, 0.2728], ["H", 0.3333, 0.0, 0.2728], ["H", 0.1667, 0.1667, 0.2728], ["H", 0.3333, 0.5, 0.2728], ["H", 0.5, 0.8333, 0.2728], ["H", 0.5, 0.3333, 0.2728], ["H", 0.6667, 0.6667, 0.2728], ["H", 0.8333, 0.0, 0.2728], ["H", 0.6667, 0.1667, 0.2728], ["H", 0.8333, 0.5, 0.2728], ["H", 0.0, 0.8333, 0.2728], ["H", 0.0, 0.3333, 0.2728], ["O", 0.7519, 0.3351, 0.7301], ["O", 0.1045, 0.6452, 0.8014], ["Hf", 0.684, 0.4356, 0.764], ["Ti", 0.3601, 0.2131, 0.7648], ["O", 0.9745, 0.2138, 0.7215], ["Hf", 0.3958, 0.4176, 0.8306], ["O", 0.3251, 0.6796, 0.9613], ["O", 0.0104, 0.6698, 0.9112], ["O", 0.5312, 0.2363, 0.7819], ["O", 0.3075, 0.8101, 0.9138], ["O", 0.5785, 0.6884, 0.7261], ["Ti", 0.6304, 0.1664, 0.7048], ["O", 0.4765, 0.2926, 0.8357], ["O", 0.8127, 0.1577, 0.6713], ["O", 0.8299, 0.6584, 0.674], ["O", 0.1526, 0.3117, 0.962], ["O", 0.1859, 0.3294, 0.6722], ["O", 0.4798, 0.4752, 0.6748], ["O", 0.5027, 0.9777, 0.9629], ["Ti", 0.662, 0.6768, 0.9301], ["O", 0.8015, 0.4201, 0.7998], ["O", 0.7212, 0.3295, 0.8582], ["O", 0.3578, 0.7897, 0.851], ["O", 0.7729, 0.599, 0.7303], ["O", 0.0614, 0.2247, 0.9061], ["Hf", 0.2673, 0.9958, 0.7053], ["O", 0.3563, 0.326, 0.9123], ["Hf", 0.3586, 0.9922, 0.8893], ["Ti", 0.135, 0.0571, 0.8322], ["Ti", 0.0124, 0.9459, 0.7618], ["O", 0.6276, 0.5701, 0.789], ["O", 0.9065, 0.7988, 0.7856], ["O", 0.6655, 0.0137, 0.7188], ["Hf", 0.203, 0.7335, 0.7553], ["O", 0.8318, 0.1636, 0.9633], ["O", 0.4108, 0.614, 0.8049], ["O", 0.5605, 0.9838, 0.9042], ["Ti", 0.3215, 0.3366, 0.6976], ["Ti", 0.0944, 0.2841, 0.7549], ["O", 0.5065, 0.1886, 0.9072], ["O", 0.1306, 0.8848, 0.742], ["O", 0.0272, 0.0072, 0.9616], ["Ti", 0.495, 0.8416, 0.9343], ["O", 0.1999, 0.0623, 0.7919], ["Hf", 0.4815, 0.8078, 0.7075], ["Hf", 0.0019, 0.8428, 0.9326], ["O", 0.3056, 0.5115, 0.8578], ["O", 0.8329, 0.3253, 0.9085], ["Ti", 0.1589, 0.6513, 0.9336], ["O", 0.0598, 0.4049, 0.7762], ["Hf", 0.7675, 0.7333, 0.8233], ["O", 0.1606, 0.8528, 0.6723], ["O", 0.029, 0.592, 0.7332], ["O", 0.4706, 0.1383, 0.7237], ["Ti", 0.2048, 0.1934, 0.9307], ["Ti", 0.86, 0.0567, 0.6998], ["Hf", 0.8525, 0.5214, 0.8818], ["O", 0.3595, 0.6821, 0.6735], ["Ti", 0.8176, 0.0782, 0.8296], ["O", 0.3644, 0.6858, 0.748], ["Hf", 0.4416, 0.553, 0.7609], ["O", 0.6743, 0.5034, 0.9102], ["O", 0.79, 0.1031, 0.8693], ["O", 0.3142, 0.3456, 0.7855], ["O", 0.9402, 0.9657, 0.8343], ["O", 0.8252, 0.8035, 0.9097], ["O", 0.5113, 0.0769, 0.854], ["O", 0.6419, 0.8143, 0.9614], ["O", 0.1322, 0.4977, 0.9103], ["O", 0.3249, 0.1707, 0.6732], ["O", 0.2016, 0.238, 0.8477], ["Hf", 0.9802, 0.3123, 0.9371], ["O", 0.6484, 0.3263, 0.9623], ["O", 0.5002, 0.0078, 0.6733], ["O", 0.0177, 0.4955, 0.9631], ["O", 0.6642, 0.8579, 0.8277], ["O", 0.2319, 0.1575, 0.73], ["O", 0.0139, 0.4984, 0.8551], ["O", 0.3334, 0.8606, 0.7201], ["O", 0.1382, 0.8013, 0.9625], ["O", 0.3267, 0.8882, 0.7908], ["O", 0.9865, 0.2784, 0.8294], ["O", 0.9983, 0.1071, 0.7746], ["O", 0.0018, 0.4974, 0.6714], ["Ti", 0.2367, 0.8081, 0.8245], ["Ti", 0.748, 0.7286, 0.7072], ["O", 0.8574, 0.6542, 0.8503], ["O", 0.6779, 0.8342, 0.6751], ["O", 0.5732, 0.6039, 0.8485], ["O", 0.8336, 0.6958, 0.9622], ["Ti", 0.4787, 0.7135, 0.8409], ["Hf", 0.1087, 0.3715, 0.8693], ["Hf", 0.877, 0.5113, 0.7024], ["O", 0.682, 0.3286, 0.6737], ["O", 0.7074, 0.1287, 0.8097], ["O", 0.528, 0.5043, 0.9605], ["O", 0.9806, 0.0206, 0.6728], ["Ti", 0.6787, 0.1705, 0.8873], ["O", 0.2689, 0.4179, 0.7307], ["O", 0.5298, 0.7085, 0.9111], ["O", 0.1878, 0.0161, 0.911], ["Ti", 0.9759, 0.4431, 0.8114], ["Ti", 0.5986, 0.2238, 0.8255], ["Ti", 0.532, 0.3435, 0.9328], ["O", 0.4896, 0.3907, 0.7418], ["O", 0.8708, 0.8997, 0.7264], ["O", 0.341, 0.1946, 0.962], ["O", 0.2098, 0.9437, 0.8504]]}, "definitions": "The barrier for holes is the channel's valence edge less the insulator's, and that for electrons is the insulator's conduction edge less the channel's. By our own rule, the glass's valence edge passes over one filled level for every 20 anions, which in oxides usually puts it 0.2 to 0.7 eV under the highest, and with nitrogen can put it further. Its conduction edge passes over up to as many empty levels that are spread over fewer than ten atoms.", "run_times": ["r²SCAN and HSE06 on the channel's crystal (8 atoms): 8 s on 16 vCPUs (Intel Xeon).", "melt, quench and vibrations of the glass with PET-MAD, 6 runs (105 atoms): 894 to 1,101 s each on 4 vCPUs (Intel Xeon).", "r²SCAN relaxation of the glass in the DFT code, 6 runs (105 atoms): 194 to 494 s each on 16 vCPUs (AMD EPYC).", "levels of the glass in the DFT code, once with HSE06 and twice with dielectric-dependent PBE0, 6 runs (105 atoms): 345 to 821 s each on 16 vCPUs (AMD EPYC, Intel Xeon).", "melt and quench of the insulator on the channel with PET-MAD, 10 runs (276 atoms): 770 to 1,872 s each on 16 vCPUs (AMD EPYC, Intel Xeon).", "r²SCAN relaxation of the stack in the DFT code, 10 runs (372 atoms): 232 to 627 s each on 16 vCPUs (AMD EPYC, Intel Xeon)."]}